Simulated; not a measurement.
{"formula": "BaPtGa3", "space_group": "Cmcm", "property": "Bader charges", "method": {"name": "r²SCAN, with Bader's analysis of the density", "program": "our DFT code", "known_error": "In our tests on over 100 crystals, our DFT code's and VASP's mean charges of an element differed by 0.01 e in the median, and by about 0.3 e at most, in perchlorates, where our DFT code's match a calculation with all the electrons."}, "notes": ["Sites are numbered by element in the order of the structure's list, and are given only where an element's atoms differ by 0.05 e or more.", "A Bader charge is not an oxidation state: in a salt it's usually smaller, and in an alloy it also counts how the atoms share the space.", "Our own script averages the atoms' charges, and gives any maximum of the density on a bond between two like atoms of a non-metal or metalloid to those atoms.", "Electrons between the atoms, as in an electride, count as an atom's unless the density has a maximum there.", "The values leave out spin–orbit coupling."], "structure": {"cell": {"a": 6.499, "b": 10.626, "c": 6.272}, "sites": [["Ba", "4c", 0, 0.2561, 0.25], ["Pt", "4c", 0, 0.6112, 0.25], ["Ga", "4c", 0, 0.8534, 0.25], ["Ga", "8e", 0.2432, 0, 0]], "relaxed_in": "r²SCAN", "starting_structure": "a calculated one, made by putting other elements into a structure from the Materials Project or the Crystallography Open Database and relaxing it with the learned potential PET-OMat"}, "values": {"mean_charges_e": {"Ba": 1.25, "Pt": -1.29, "Ga": 0.01}, "charges_of_unlike_sites_e": {"Ga1": -0.24, "Ga2": 0.14}, "mean_basin_volumes_Å3": {"Ba": 24.7, "Pt": 26.7, "Ga": 19.0}}, "ground_state": {"method": "r²SCAN", "program": "our DFT code", "energy_above_hull_meV_per_atom": 0, "magnetic_order": "none"}, "run_times": {"this_property": ["Our DFT code, r²SCAN single point with Bader charges (10 atoms, 384 k-points): 34 s on 4 vCPUs (AMD EPYC)."]}}